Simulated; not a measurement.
{"formula": "CsAg5Te3", "space_group": "P4_2/mnm", "property": "relaxed structure and ground state", "method": {"name": "LDA", "program": "dft", "in_general": "The crystal is relaxed with density functional theory in a plane-wave PAW code, using LDA, the local density approximation, with spin. DFT starts from a learned potential's guess (PET-MAD or PET-OMat) where that lies near the starting structure, and from the starting structure too where the guess goes far. A few collinear magnetic orders are tried wherever a moment survives, and the relaxation keeps the starting symmetry unless such an order lowers it. All this is at 0 K, for perfectly ordered crystals, without zero-point energy, spin–orbit coupling, a Hubbard U or long-range dispersion forces.", "caveats": ["Its PAW files were made for PBE, and in tests two programs' LDA formation energies typically differed by 0.01 eV per atom, and by 0.02 in oxides."]}, "structure": {"cell": {"a": 14.267, "c": 4.421}, "sites": [["Cs", "4f", 0.1113, 0.1113, 0], ["Ag", "4g", 0.1805, 0.8195, 0], ["Ag", "8i", 0.0141, 0.3989, 0], ["Ag", "8i", 0.2105, 0.4163, 0], ["Te", "4f", 0.4008, 0.4008, 0], ["Te", "8i", 0.1787, 0.6162, 0]], "relaxed_in": "LDA", "starting_structure": "a measured one from the Crystallography Open Database", "before_relaxation": {"space_group": "P4_2/mnm", "cell": {"a": 14.672, "c": 4.601}, "sites": [["Cs", "4f", 0.1133, 0.1133, 0], ["Ag", "4g", 0.1762, 0.8238, 0], ["Ag", "8i", 0.0177, 0.3955, 0], ["Ag", "8i", 0.2142, 0.4184, 0], ["Te", "4f", 0.4003, 0.4003, 0], ["Te", "8i", 0.1721, 0.6154, 0]]}}, "values": {"volume_Å3_per_atom": 24.99, "density_g_per_cm3": 7.79, "formation_energy_eV_per_atom": -0.258, "band_gap_eV": 0.0, "magnetic_order": "none"}, "measured": ["Measured at an unlisted temperature: a = 14.672 Å and c = 4.601 Å (Li et al., Journal of Alloys and Compounds, 1995; COD 1509919). The relaxed volume is 9.1% smaller. In the measured cell, the relaxed fractional coordinates put every atom within 0.10 Å of its measured place."], "notes_on_the_results": {"notes": ["Relaxed CsAg₅Te₃: space group P4_2/mnm, 36 atoms in the primitive cell, 24.99 Å³ per atom, 7.79 g/cm³", "Neighbours: Cs has 8 Te (4 at 3.72 and 4 at 3.73 Å) [CsTe₈ cube]. Ag1 has 4 Te (2 at 2.75 and 2 at 2.90 Å) and 4 Ag at 3.04 Å [AgTe₄ tetrahedron, angles 91 to 115°]. Ag2 has 3 Te (1 at 2.76 and 2 at 2.87 Å) and 8 Ag at 2.81 to 3.04 Å. Ag3 has 4 Te (1 at 2.73, 1 at 2.89 and 2 at 2.92 Å) and 5 Ag (1 at 2.81 and 4 at 3.04 Å) [AgTe₄ tetrahedron, angles 98 to 115°]. Te1 has 4 Ag (2 at 2.73 and 2 at 2.75 Å) and 4 Cs at 3.73 Å [TeAg₄Cs₄ square antiprism]. Te2 has 7 Ag at 2.76 to 2.92 Å and 2 Cs at 3.72 Å.", "Formation energy: −0.258 eV per atom, from bcc Cs (space group Im-3m), fcc Ag (space group Fm-3m) and trigonal Te (space group P3_121).", "Magnetism: no moments. No lower state came from starting with parallel spins.", "Band gap (LDA): none, as the valence and conduction bands overlap, by at least 0.10 eV. The density of states at the Fermi level, averaged over about 0.1 eV, is 0.07 per eV per atom."]}, "run_times": {"this_calculation": ["The learned potential PET-MAD, first guess at the structure, which DFT may not use (36 atoms): 12 s on 4 vCPUs (AMD EPYC).", "LDA single point, 2 runs (36 atoms): 40 s (40 k-points, light settings) and 98 s (12 k-points, spin-polarised) on 4 vCPUs (AMD EPYC).", "LDA single point, 3 runs (36 atoms): from 20 s to 28 s (both of those: 40 k-points, spin-polarised, light settings) on 16 vCPUs (AMD EPYC), summing to 70 s.", "LDA relaxation, 2 runs (36 atoms): 28 s (40 k-points, 3 steps) and 30 s (20 k-points, 6 steps) on 16 vCPUs (AMD EPYC).", "LDA single point with band energies, 3 runs (36 atoms, 81 k-points): from 35 s to 39 s (both of those: bands at 13 k-points) on 16 vCPUs, summing to 1.8 min.", "Together these used 73 vCPU-minutes."]}}